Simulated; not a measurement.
{"formula": "TiV4Ru5", "space_group": "P4/mmm", "property": "magnetic moments under pressure", "method": {"name": "r²SCAN, from cells of slightly less and more volume with the shape and atoms relaxed, at 0 K", "program": "dft", "known_error": "In our tests of r²SCAN on three strongly magnetic metals, the net moment's fall with pressure was within 12% of the measured one in two of them, but three times too small in YFe₂, and in 29 crystals whose d ln m/d ln V was 1 or more, another meta-GGA found no magnetic order in half, and typically differed by a factor of two in the rest."}, "notes": ["The remaining notes are on the crystal's structure and ground state.", "r²SCAN can give a metal moments that are too large, or that the real one lacks, and can choose the wrong order."], "caution": "The crystal's structure or ground state is in some doubt; see the notes after the results.", "values": {"log_moment_slope_with_log_volume": 3.89, "hydrostatic_bulk_modulus_GPa": 243}, "structure": {"cell": {"a": 3.01, "c": 15.045}, "sites": [["Ti", "1a", 0, 0, 0], ["V", "2g", 0, 0, 0.2027], ["V", "2g", 0, 0, 0.4012], ["Ru", "1d", 0.5, 0.5, 0.5], ["Ru", "2h", 0.5, 0.5, 0.1023], ["Ru", "2h", 0.5, 0.5, 0.3018]], "relaxed_in": "r²SCAN", "starting_structure": "a calculated one from the Alexandria database"}, "ground_state": {"method": "r²SCAN", "program": "dft", "energy_above_hull_meV_per_atom": 27, "magnetic_order": "ferromagnetic", "kind_of_order_is_decided_in_this_method": false}, "notes_on_the_results": {"notes": ["With 2% less and more volume (steps of 0.02 in ln V), and the shape and atoms relaxed, in the same magnetic order, the pressure changes by +5.08 and −4.64 GPa, which is a bulk modulus of 243 GPa. Each 1% of volume changes a by 0.33% and c by 0.33%.", "The integral of the spin density's size, which is 0.50 μB per atom, changes by −7.85% when squeezed and by +7.71% when stretched, so d ln m/d ln V is 3.89. The net moment changes by −0.156 and +0.125 μB per formula unit.", "The remaining notes are on the crystal's structure and ground state.", "The magnetic order is undecided, since the lowest states are too close to rank with confidence."]}, "run_times": {"this_property": ["r²SCAN relaxation in a fixed cell, 5 runs (10 atoms, 676 k-points, spin-polarised): from 27 s to 53 s (both of those: 4 steps) on 16 vCPUs (Intel Xeon), summing to 3.2 min."]}}